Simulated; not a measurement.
{"material": "I4/mmm In(101) on Fm-3m PbSe(111)", "family": "metals on semiconductors and insulators", "design": {"substrate": "PbSe", "film": "In", "fit": 1}, "method": "One abrupt interface between two stoichiometric slabs in vacuum, at 0 K, with the film strained to the substrate. Indices are on the axes of each space group's standard setting. Each crystal was relaxed beforehand in r²SCAN+rVV10 in VASP. The learned potential PET-MAD ranked its faces and endings, and with D3 chose the arrangement, and but for magnetic metals and some other magnets set the film's thinning and inner displacements and each slab's far face, which DFT holds as they are. r²SCAN+rVV10 in our DFT code (PAW, 480 eV, dipole correction) relaxed up to 6 Å on each side of the interface, and the same atoms of each slab alone, for up to three pairs of endings. The values are those of the pair with the highest work of separation less the cost of its two cuts, which is the potential's less what the bare slabs gain in DFT. Band edges are those of the unstrained bulk crystals in HSE06, plus any spin–orbit shift, lined up by the atoms' potentials in each slab's middle, and followed to the interface along any field there. The spin–orbit shifts of PbSe are HSE06's own, on that build. They're how far the whole zone's edges move, against the mean potential, when the coupling is turned on.", "check_against_measurements": {"summary": "The barriers were compared with published measurements on 249 pairs, whatever face was measured and with a pair's two barriers related by its measured gap, and were 0.45 eV off for electrons and 0.53 for holes (root mean square), with the largest misses on wide gaps. Their differences between two substrates under one metal beat predicting none, though for electrons only narrowly without the gaps of over 5 eV, but those between two metals on one substrate didn't: they were 0.44 eV off against 0.38, though 70% of those measured at 0.2 eV or more had the right sign. The works were compared with those of 62 pairs, mostly from liquid drops on ceramics or glass and then raised by 28% (the median by which the solid metals' calculated surface energies exceed their liquids' measured surface tensions), and were 0.76 J/m² too high on average, most of all on nitrides, SiC and diamond, and their differences were worse than predicting none (1.04 against 0.54 J/m²). The dipole is unchecked. Where two metals' barriers were calculated to differ by 0.65 eV or more, the measured difference was typically a third of that, so a ranking of metals is the calculation's, and may not hold in real contacts. The 25 electron barriers that were calculated at 0.6 eV or less, with 1.5 eV or more for holes, were 0.5 eV too low on average. About a fifth of the library was added after this comparison: most of its magnets, ordered alloys and semimetals, every crystal of over 24 atoms, and those with Pr, Nd or a noble gas. Eleven electron barriers with those metals, seven of them Cr's, were then 0.77 eV off, or 0.43 without Cr on BN, which was 2.2 eV too low. Three more were stopped unfinished.", "properties": {"electron barrier": {"bar": "missed, with an error in a change of substrate of 0.63 eV, against a bar of 0.40 and 1.31 for predicting no change", "least_change_taken_as_resolved": "0.65 eV"}, "hole barrier": {"bar": "missed, with an error in a change of substrate of 0.80 eV, against a bar of 0.40 and 1.71 for predicting no change", "least_change_taken_as_resolved": "0.8 eV"}}, "failed": {"a barrier's change between two metals on one substrate": "an error of 0.44 eV, against a bar of 0.40 and 0.38 for predicting no change", "work of separation": "an error in a change of 1.04 J/m², against a bar of 0.45 and 0.54 for predicting no change"}}, "known_limit": "Against measurements of liquid metals on crystals with a gap, this method's works of separation did worse than predicting no change. They are those of ideal, clean faces, and can be many times the measured ones, above all on diamond, SiC and nitrides. Our DFT code often warns that a k-mesh, which is shifted off Γ, lacks the crystal's symmetry. For 107 bulk crystals with that warning, the HSE06 gaps were within 0.1 eV of VASP's. Its effect on the slabs is untested.", "warnings": ["Nothing tests how far the two crystals would react in time, or whether this interface could be grown. Other faces, endings or oxygen contents can give very different values."], "caution": "Some of these results are doubtful; see the notes after them.", "substrate": {"formula": "PbSe", "space_group": "Fm-3m", "lattice_lengths_A": [6.145, 6.145, 6.145], "face": "(111)", "cells_in_the_ending": 2, "outer_planes_before_relaxing": "Pb, Se₂ at 1.8 Å", "on_the_relaxed_bare_face": "each element's outermost atom lies at a depth of 0.0 Å for Pb and 1.3 Å for Se", "hse06_gap_eV": 0.15, "r2scan_rvv10_gap_without_spin_orbit_coupling_eV": 0.57, "spin_orbit_coupling_included": true, "bare_ionisation_energy_eV": 4.07, "bare_electron_affinity_eV": 3.92}, "film": {"formula": "In", "space_group": "I4/mmm", "lattice_lengths_A": null, "face": "(101)", "cells_in_the_ending": 1, "outer_planes_before_relaxing": "In, In at 2.7 Å", "note": "The lattice lengths are the unstrained crystal's, and the bare levels the strained film's.", "bare_work_function_eV": 3.99}, "fit": null, "values": {"electron_barrier_eV": null, "hole_barrier_eV": null, "work_of_separation_J_per_m2": 0.53, "shortest_distance_across_A": 2.74, "interface_dipole_eV": null}, "standard_errors": {"electron_barrier_eV": null, "hole_barrier_eV": null, "interface_dipole_eV": null}, "definitions": {"electron_barrier_eV": "The substrate's conduction edge less the Fermi level.", "hole_barrier_eV": "The Fermi level less the substrate's valence edge.", "work_of_separation_J_per_m2": "The energy to part the interface into two relaxed slabs, with the film still strained.", "shortest_distance_across_A": "The shortest distance between an atom of the substrate and one of the film.", "interface_dipole_eV": "How far joining raises the film's levels against the substrate's, from where a common vacuum level puts them.", "standard_errors": "Rough allowances for tied endings, a field in a slab, charge in r²SCAN's bands or a semimetal's gap on the k-mesh. They aren't statistical, and leave out the method's own error."}, "search": ["the learned potential PET-MAD, with D3's dispersion, relaxed 48 placings, and has a work of separation of 0.52 J/m² for this one", "PbSe(111) is made neutral by a partly filled outer plane, and ends, before relaxing and in 2 cells of its face, in Pb, Se₂ at 1.8 Å"], "other_endings": [], "bonding": "shortest distance across 2.74 Å (In–Se, the film's atom first); contacts within 1.17 times their covalent radii and 0.7 Å of both atoms' shortest: In–Se 6.1 per nm² at 2.74–2.98 Å, In–Pb 7.6 per nm² at 3.05–3.34 Å", "structure": {"cell_A": [[-8.69, 0.0, 0.0], [4.345, -7.526, 0.0], [0.0, 0.0, 51.2]], "symbols": "Pb Se Se Pb Pb Se Se Pb Pb Se Se Pb Pb Se Se Pb Pb Se Se Pb Pb Se Se Pb Pb Se Se Pb Pb Se Se Pb Pb Se Se Pb Pb Se Se Pb Pb Se Se Pb Pb Se Se Pb Pb Se Se Pb Pb Se Se Pb In In In In In In In In In In In In In In In In In In In In In In In In In In In In In In In In In In In", "substrate_atoms": 56, "positions_from_the_learned_potential_A": [[-0.1, -5.08, 6.88], [-2.11, -6.23, 8.38], [-0.09, -2.56, 8.26], [2.16, -3.78, 10.19], [-2.23, -3.79, 10.06], [0.05, -4.98, 11.95], [-4.4, -5.05, 11.88], [-2.17, -6.27, 13.69], [-0.0, -2.51, 13.69], [2.17, -3.76, 15.47], [-2.17, -3.76, 15.47], [-0.0, -5.02, 17.24], [-4.35, -5.02, 17.24], [-2.17, -6.27, 19.01], [-0.0, -2.51, 19.01], [2.17, -3.76, 20.79], [-2.17, -3.76, 20.79], [-0.0, -5.02, 22.56], [-4.35, -5.02, 22.56], [-2.17, -6.27, 24.34], [-0.0, -2.51, 24.34], [-6.51, -3.73, 26.05], [-2.15, -3.77, 26.05], [-0.05, -4.97, 27.94], [-4.39, -5.03, 27.92], [-2.19, -6.26, 29.53], [-0.03, -2.45, 29.81], [-2.19, -3.91, 31.2], [-2.28, -1.32, 6.88], [-4.28, -2.46, 8.38], [2.08, -6.32, 8.26], [-0.01, -0.01, 10.19], [-4.4, -0.03, 10.06], [-2.12, -1.22, 11.95], [-6.57, -1.28, 11.88], [-4.35, -2.51, 13.69], [2.17, -6.27, 13.69], [-0.0, -0.0, 15.47], [-4.35, -0.0, 15.47], [-2.17, -1.25, 17.24], [-6.52, -1.25, 17.24], [-4.35, -2.51, 19.01], [2.17, -6.27, 19.01], [-0.0, -0.0, 20.79], [-4.35, -0.0, 20.79], [-2.17, -1.25, 22.56], [-6.52, -1.25, 22.56], [-4.35, -2.51, 24.34], [2.17, -6.27, 24.34], [0.01, -0.05, 26.09], [-4.36, -0.0, 26.14], [-2.2, -1.18, 27.94], [-6.55, -1.27, 27.85], [-4.32, -2.6, 29.67], [2.16, -6.24, 29.56], [-0.39, -7.47, 31.78], [-1.6, -1.05, 44.32], [-0.35, -2.5, 41.58], [0.25, -0.74, 38.9], [-1.73, -0.96, 36.29], [-3.27, -2.01, 33.66], [-3.46, -6.43, 44.32], [-6.56, -0.35, 41.58], [-1.61, -6.11, 38.9], [-3.48, -6.41, 36.2], [-1.34, -0.02, 31.82], [-0.98, -4.28, 44.32], [0.27, -5.73, 41.58], [0.88, -3.96, 38.9], [-0.99, -4.45, 36.28], [-4.69, -4.84, 33.54], [-7.18, -2.13, 44.32], [-5.94, -3.58, 41.58], [-5.33, -1.81, 38.9], [-7.04, -2.03, 36.26], [-0.33, -2.5, 34.02], [-0.36, -7.51, 44.32], [-3.46, -1.43, 41.58], [1.5, -7.19, 38.9], [-0.41, -7.44, 35.4], [-7.38, -0.0, 33.36], [2.13, -5.36, 44.32], [3.37, -6.8, 41.58], [-4.71, -5.04, 38.9], [2.11, -5.4, 36.18], [0.89, -5.13, 33.33], [-4.08, -3.21, 44.32], [-2.84, -4.65, 41.58], [-2.23, -2.89, 38.9], [-4.14, -3.24, 36.32], [-6.52, -2.77, 31.65]], "relaxed_positions_A": [[-0.1, -5.08, 6.88], [-2.11, -6.23, 8.38], [-0.09, -2.56, 8.26], [2.16, -3.78, 10.19], [-2.23, -3.79, 10.06], [0.05, -4.98, 11.95], [-4.4, -5.05, 11.88], [-2.17, -6.27, 13.69], [0.0, -2.51, 13.69], [2.17, -3.76, 15.47], [-2.17, -3.76, 15.47], [0.0, -5.02, 17.24], [-4.35, -5.02, 17.24], [-2.17, -6.27, 19.01], [0.0, -2.51, 19.01], [2.17, -3.76, 20.79], [-2.17, -3.76, 20.79], [0.0, -5.02, 22.56], [-4.35, -5.02, 22.56], [-2.17, -6.27, 24.34], [0.0, -2.51, 24.34], [-6.52, -3.78, 26.08], [-2.17, -3.79, 26.07], [-0.09, -5.02, 27.92], [-4.43, -5.05, 27.93], [-2.22, -6.33, 29.57], [-0.02, -2.38, 29.89], [-2.21, -3.94, 31.21], [-2.28, -1.32, 6.88], [-4.28, -2.46, 8.38], [2.08, -6.32, 8.26], [-0.01, -0.01, 10.19], [-4.4, -0.03, 10.06], [-2.12, -1.22, 11.95], [-6.57, -1.28, 11.88], [-4.35, -2.51, 13.69], [2.17, -6.27, 13.69], [0.0, 0.0, 15.47], [-4.35, 0.0, 15.47], [-2.17, -1.25, 17.24], [-6.52, -1.25, 17.24], [-4.35, -2.51, 19.01], [2.17, -6.27, 19.01], [0.0, 0.0, 20.79], [-4.35, 0.0, 20.79], [-2.17, -1.25, 22.56], [-6.52, -1.25, 22.56], [-4.35, -2.51, 24.34], [2.17, -6.27, 24.34], [0.01, -0.06, 26.09], [-4.36, 0.02, 26.17], [-2.21, -1.19, 27.92], [-6.56, -1.28, 27.84], [-4.33, -2.62, 29.64], [2.11, -6.28, 29.62], [-0.33, -7.38, 31.72], [-1.23, -0.94, 44.26], [0.02, -2.39, 41.52], [0.62, -0.62, 38.84], [-1.72, -0.86, 36.18], [-3.34, -1.99, 33.63], [-3.09, -6.32, 44.26], [-6.19, -0.24, 41.52], [-1.24, -6.0, 38.84], [-3.49, -6.37, 36.19], [-1.05, -0.19, 31.63], [-0.61, -4.17, 44.26], [0.64, -5.61, 41.52], [1.25, -3.85, 38.84], [-1.03, -4.39, 36.19], [-4.71, -4.9, 33.51], [-6.81, -2.01, 44.26], [-5.57, -3.46, 41.52], [-4.96, -1.7, 38.84], [-7.05, -2.03, 36.24], [-0.35, -2.39, 33.96], [0.02, -7.39, 44.26], [-3.09, -1.31, 41.52], [1.87, -7.07, 38.84], [-0.41, -7.4, 35.49], [-7.25, 0.03, 33.44], [2.5, -5.24, 44.26], [3.74, -6.69, 41.52], [-4.34, -4.92, 38.84], [2.11, -5.28, 36.13], [0.83, -5.03, 33.28], [-3.71, -3.09, 44.26], [-2.47, -4.54, 41.52], [-1.86, -2.77, 38.84], [-4.13, -3.21, 36.25], [-6.42, -2.7, 31.66]], "largest_force_eV_per_A": 0.057}, "notes_on_the_results": {"warnings": ["PbSe's bare levels, and so the dipole, are those of its partly filled plane, and may be far from a real surface's. So may the line-up, where the crystals hardly bond.", "Spin–orbit coupling may close or invert PbSe's gap, so its edges may be out by a few tenths of an eV.", "The joined cell has rearranged, moving an atom of In in In by 2.2 Å, and another search could end elsewhere.", "The calculated cell of In differs in shape from its measured one by over 5%, so the fit and the strains may not be the real crystal's.", "In the joined cell, through much of the slab of In, some distances between neighbours have changed by about 0.4 Å beyond any strain, so it may no longer have the structure that is named.", "The comparison with measurements had no search of the whole zone, and took every spin–orbit shift from r²SCAN, so it doesn't test how the edges of PbSe are found here."], "why_null": "Values of lattice_lengths_A, electron_barrier_eV, hole_barrier_eV, interface_dipole_eV and fit that aren't known to be sound are left out."}, "run_times": ["structure search with the learned potential PET-MAD and D3 (91 atoms): 158 s on 16 vCPUs (AMD EPYC).", "r²SCAN+rVV10 potentials and edges of a bulk crystal in our DFT code (2 atoms): 4 s on 16 vCPUs (AMD EPYC).", "HSE06 band edges of a bulk crystal in our DFT code (2 atoms): 6 s on 16 vCPUs (AMD EPYC).", "r²SCAN+rVV10 relaxation of a slab in our DFT code, 3 runs (35 to 91 atoms): 52 to 145 s each on 16 vCPUs (AMD EPYC, Intel Xeon).", "r²SCAN+rVV10 single point of a slab in our DFT code, 3 runs (35 to 91 atoms): 13 to 230 s each on 16 vCPUs (AMD EPYC, Intel Xeon).", "HSE06 band edges of PbSe, at listed points and over the zone, in our DFT code (2 atoms): 9 s on 16 vCPUs (Intel Xeon).", "HSE06 band edges of PbSe over the zone, without and with spin–orbit coupling, each started from r²SCAN, in our DFT code (2 atoms): 41 s on 16 vCPUs (Intel Xeon)."]}